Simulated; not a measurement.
{"title": "Hydrogen abstraction by a radical, on α-cristobalite SiO₂(101) with 4.9 single silanols per nm²: first ZrCp(NMe₂)₃ binds at O–H and loses NMe₂ as HNMe₂; and in this step the radical NH₂ takes a hydrogen from the grafted group's NMe₂", "sort": "hydrogen abstraction by a radical", "process": "Steps of this sort occur in a plasma's half-cycle of atomic layer deposition. These molecules and this surface are one of many combinations that were calculated for comparison, and need not be a working process.", "equation": "O–Zr(C₅H₅)(NMe₂)₂* + NH₂ → O–Zr(C₅H₅)(NMe₂)(NMeCH₂)* + NH₃", "notation": "A star marks what is bound to the surface. The atoms before a grafted atom count the surface's hydrogens that its ligands have taken, and it may be bonded to more. Cp is cyclopentadienyl and NMe₂ is dimethylamido.", "surface": "α-cristobalite SiO₂(101) with 4.9 single silanols per nm², carrying the product of O–H* + ZrCp(NMe₂)₃ → O–Zr(C₅H₅)(NMe₂)₂* + HNMe₂. Its Zr atom is bonded to one O of the face's own", "molecules": ["ZrCp(NMe₂)₃, (cyclopentadienyl)tris(dimethylamido)zirconium", "NH₂, amino radical"], "series": [{"series": "on α-cristobalite SiO₂(101) with 4.9 single silanols per nm²: first M(C₅H₅)(NMe₂)₃ binds at O–H and loses NMe₂ as HNMe₂; and in this step the radical NH₂ takes a hydrogen from the grafted group's NMe₂", "what_changes": "the central atom M", "here": "Zr"}, {"series": "on α-cristobalite SiO₂(101) with 4.9 single silanols per nm²: first a precursor of Zr binds at O–H and loses NMe₂ as HNMe₂; and in this step the radical NH₂ takes a hydrogen from the grafted group's NMe₂", "what_changes": "the rest of the precursor", "here": "ZrCp(NMe₂)₃"}, {"series": "on α-cristobalite SiO₂(101) with 4.9 single silanols per nm²: first ZrCp(NMe₂)₃ binds at O–H and loses NMe₂ as HNMe₂; and in this step the radical R takes a hydrogen from the grafted group's NMe₂", "what_changes": "the radical R", "here": "NH₂"}], "method": {"slab": "The slab was cut from the bulk crystal, with two sheets of tetrahedra. Its lowest layers are held at the bulk's places, and their cut bonds are capped with H. Its top was annealed with the learned potential PET-MAD-S 1.6, and r²SCAN+rVV10 then chose among several forms. The cell has r²SCAN+rVV10's own lattice constants. For this record DFT relaxed all but the 40 held atoms of the slab's 140 (ZrSi₃₂C₉H₃₂N₂O₆₄), in a periodic cell of 12.86 by 12.86 Å at 99° (1.63 nm²) that is 27.5 Å high. Any DFT that went into making the slab beforehand, as for its lattice constants, was done in our DFT code, another plane-wave PAW code.", "dft": "Plane-wave PAW DFT in VASP 6.6.1, with a cutoff of 500 eV, the Γ point alone, Gaussian smearing of 0.01 eV and a dipole correction. Each gas is one molecule in a box, at the same cutoff. The PAW datasets are VASP's C_GW_new, H_GW, N_GW_new, O_GW_new, Si and Zr_sv_GW, whose projectors are applied in real space on slabs. Structures were converged on r²SCAN+rVV10's own forces, to 0.03 eV/Å unless a doubt says otherwise, by our optimiser, in which a learned potential only chooses the next point. Each energy is then a single point from a fresh start, with its total moment held at a whole number. Where a closed shell on a slab had orbitals that polarise easily, or a narrow gap, a start with opposed moments was tried too, and a triplet if that won, if the gap was narrow or, in r²SCAN+rVV10, if one atom had filled and empty levels close together. A molecule with a small gap was tried at other total moments. Other methods began from r²SCAN+rVV10's moments, and on a slab kept an open shell's total. The lowest state is given, and that search can miss a lower one. The values in HSE06-D3(BJ), rev-vdW-DF2 and RPBE are such single points on r²SCAN+rVV10's structures, and not those methods' own minima or saddles. RPBE has no dispersion term, so can put a state that dispersion binds, as it does a large adsorbed molecule, far too high. Short launches in RPBE start each run, seed its spins, and print the charges of r²SCAN+rVV10's orbitals, which they then hold still. Their energies and forces, of which VASP can warn, aren't used.", "search": "The radical was set down by rule at the 2 most open sites, and the path was sought in DFT from there, with no wider search. Each saddle has a negative curvature in DFT, and was followed down on both sides. Another path, or another reaction altogether, may exist.", "zero_point_terms": "They are harmonic, from the vibrations of 9 atoms at and around the reacting bonds, with all the others held. Each is for r²SCAN+rVV10's own states, and needn't suit a method whose value is between others. DFT's are from central differences of 0.03 Å, which soften the turning of an X–H, so that a free H₂'s or HF's reads up to about 200i cm⁻¹. "}, "known_errors": ["This sort of step hasn't been checked against measurements. Where 17 of our saddles' energies from the gas were set against experiments, mostly for small molecules on silicon and metals, r²SCAN+rVV10 was off by 0.38 eV on average (70% of their mean size), and too low in 16. On the same structures the error was 0.30 eV (55%) in rev-vdW-DF2, 0.28 eV (51%) in RPBE. These checks, and any counts of repeated searches, are from calculations in our DFT code, another code. On our DFT code's structures for 81 cases, VASP's barriers and energies differed from that code's by a mean 0.016 eV in r²SCAN+rVV10 (1.4% of their mean size), by 0.009 eV or less in HSE06-D3(BJ) and RPBE (under 1%), and by 0.031 eV in rev-vdW-DF2 (3%). In the 38 quickest of 64 cases that were repeated whole, r²SCAN+rVV10's values differed by a median 0.013 eV (1%). But three of those searches ended with another path or site, and had values up to fourfold, or 1.5 eV, apart.", "In our DFT code, a finer k-mesh moved barriers and reaction energies by under 0.01 eV on average (under 1%), and by 0.17 eV at most.", "Energies are electronic ones, extrapolated to no smearing, with no zero-point, thermal or entropy terms and no spin–orbit coupling. They hold for this slab and coverage, and the slab's size wasn't varied for this case."], "doubts": ["Some of these results are doubtful; see the notes after them."], "reacting_bonds": {"site_and_mechanism": "from a CH₃ bonded to one N and one Zr", "bonds_to_form": ["N141–H127"], "bonds_to_break": ["C123–H127"]}, "outcome": "One saddle was found on the path. The path's largest rise is from the path's end to the products apart.", "values": [{"quantity": "barrier", "definition": "The energy of the saddle less that of the path's start.", "eV": {"r²SCAN+rVV10": 0.04, "HSE06-D3(BJ)": 0.1, "rev-vdW-DF2": -0.06, "RPBE": 0.03}, "agreement": "The slab's 3 methods with dispersion disagree on the sign, and span 0.16 eV.", "zero_point_term_to_add_eV": {"r²SCAN+rVV10": -0.06}}, {"quantity": "saddle's energy from the gas", "definition": "The energy of the saddle less that of the reactants apart. It's negative where the saddle lies below the gas's level.", "eV": {"r²SCAN+rVV10": -0.17, "HSE06-D3(BJ)": -0.09, "rev-vdW-DF2": -0.33, "RPBE": -0.04}, "agreement": "The slab's 3 methods with dispersion agree on the sign, and span 0.24 eV, or 141% of r²SCAN+rVV10's value. RPBE, without dispersion, has the same sign as r²SCAN+rVV10.", "zero_point_term_to_add_eV": {"r²SCAN+rVV10": -0.01}}, {"quantity": "reverse barrier", "definition": "The energy of the saddle less that of the path's end.", "eV": {"r²SCAN+rVV10": 1.34, "HSE06-D3(BJ)": 1.4, "rev-vdW-DF2": 1.28, "RPBE": 1.17}, "agreement": "The slab's 3 methods with dispersion span 0.12 eV, or 9% of r²SCAN+rVV10's value.", "zero_point_term_to_add_eV": {"r²SCAN+rVV10": -0.15}}, {"quantity": "largest rise", "definition": "Each method's own largest rise from one state to a later one, between the reactants and the products, among the states that it calculated. In r²SCAN+rVV10 it's from the path's end to the products apart.", "eV": {"r²SCAN+rVV10": 0.69, "HSE06-D3(BJ)": 0.67, "rev-vdW-DF2": 0.65, "RPBE": 0.28}, "agreement": "The slab's 3 methods with dispersion span 0.04 eV, or 6% of r²SCAN+rVV10's value.", "zero_point_term_to_add_eV": {"r²SCAN+rVV10": -0.1}}, {"quantity": "adsorption energy", "definition": "The energy of the path's start less that of the reactants apart. It's negative where the gas binds, before it reacts. That state is only where the aimed path led, and no other place was searched.", "eV": {"r²SCAN+rVV10": -0.21, "HSE06-D3(BJ)": -0.19, "rev-vdW-DF2": -0.27, "RPBE": -0.07}, "agreement": "The slab's 3 methods with dispersion agree on the sign, and span 0.08 eV, or 38% of r²SCAN+rVV10's value. RPBE, without dispersion, has the same sign as r²SCAN+rVV10.", "zero_point_term_to_add_eV": {"r²SCAN+rVV10": 0.05}}, {"quantity": "reaction energy", "definition": "The energy of the products apart less that of the reactants apart. It's negative where the step releases energy. The surface after was relaxed from this path's end, and may not be in its lowest form.", "eV": {"r²SCAN+rVV10": -0.82, "HSE06-D3(BJ)": -0.83, "rev-vdW-DF2": -0.96, "RPBE": -0.93}, "agreement": "The slab's 3 methods with dispersion agree on the sign, and span 0.14 eV, or 17% of r²SCAN+rVV10's value. RPBE, without dispersion, has the same sign as r²SCAN+rVV10.", "zero_point_term_to_add_eV": {"r²SCAN+rVV10": 0.04}}, {"quantity": "reaction energy to the lowest product found", "definition": "The same equation's energy, to the lowest product of a separate search over sites and conformers, which was built by rule and relaxed by DFT. No path to that product was calculated. This case's series take this value. Its route or site, before it relaxed: from a CH₃ bonded to one N. In it C125 is bonded to H131, H129 and N124.", "eV": {"r²SCAN+rVV10": -0.88, "HSE06-D3(BJ)": -0.87, "rev-vdW-DF2": -1.02, "RPBE": -1.0}, "agreement": "The slab's 3 methods with dispersion agree on the sign, and span 0.15 eV, or 17% of r²SCAN+rVV10's value. RPBE, without dispersion, has the same sign as r²SCAN+rVV10."}, {"quantity": "reaction energy before anything leaves", "definition": "The energy of the path's end less that of the reactants apart.", "eV": {"r²SCAN+rVV10": -1.51, "HSE06-D3(BJ)": -1.49, "rev-vdW-DF2": -1.61, "RPBE": -1.21}, "agreement": "The slab's 3 methods with dispersion agree on the sign, and span 0.12 eV, or 8% of r²SCAN+rVV10's value. RPBE, without dispersion, has the same sign as r²SCAN+rVV10.", "zero_point_term_to_add_eV": {"r²SCAN+rVV10": 0.14}}, {"quantity": "desorption energy of what leaves", "definition": "The energy of the products apart less that of the path's end. It includes the surface's relaxation afterwards, and no barrier to it was searched for.", "eV": {"r²SCAN+rVV10": 0.69, "HSE06-D3(BJ)": 0.67, "rev-vdW-DF2": 0.65, "RPBE": 0.28}, "agreement": "The slab's 3 methods with dispersion agree on the sign, and span 0.04 eV, or 6% of r²SCAN+rVV10's value. RPBE, without dispersion, has the same sign as r²SCAN+rVV10.", "zero_point_term_to_add_eV": {"r²SCAN+rVV10": -0.1}}], "rate_constants": {"about": "log₁₀ of rates in s⁻¹ over one saddle at one site, by harmonic transition-state theory. Each takes its method's energies, and r²SCAN+rVV10's quantum vibrations of the atoms that the zero-point terms cover, with those under 50 cm⁻¹ raised to that. The spread is that of the methods with dispersion. It isn't the whole error, since tunnelling, other paths, anharmonic motion and the other atoms' entropy are left out. None is given where a barrier is too low for the theory, or from a molecule that the method binds by under 3kT. They haven't been checked against measurements, and aren't rates of growth or etching.", "tables": [{"of": "From the gas over the saddle. It's for a free site and an ideal gas at 1 Torr, and holds while adsorbed molecules mostly desorb again. None is given where they would mostly fill the site.", "rates": [{"celsius": 100, "log10_per_second": {"r²SCAN+rVV10": null, "HSE06-D3(BJ)": 4.6, "rev-vdW-DF2": null, "RPBE": 3.9}}, {"celsius": 200, "log10_per_second": {"r²SCAN+rVV10": null, "HSE06-D3(BJ)": 4.3, "rev-vdW-DF2": null, "RPBE": 3.8}}, {"celsius": 300, "log10_per_second": {"r²SCAN+rVV10": 4.9, "HSE06-D3(BJ)": 4.2, "rev-vdW-DF2": null, "RPBE": 3.7}}, {"celsius": 400, "log10_per_second": {"r²SCAN+rVV10": 4.7, "HSE06-D3(BJ)": 4.1, "rev-vdW-DF2": null, "RPBE": 3.7}}]}, {"of": "From the path's start over the saddle. The molecule can desorb instead, so this doesn't rank gases by how readily they react. Another stretch of the step rises by more than this barrier, so the whole step can be slower.", "rates": [{"celsius": 100, "log10_per_second": {"r²SCAN+rVV10": null, "HSE06-D3(BJ)": 11.7, "rev-vdW-DF2": null, "RPBE": null}}, {"celsius": 200, "log10_per_second": {"r²SCAN+rVV10": null, "HSE06-D3(BJ)": 11.8, "rev-vdW-DF2": null, "RPBE": null}}]}, {"of": "Backwards from the path's end over the saddle. The molecule can desorb instead, so this doesn't rank gases by how readily they react.", "rates": [{"celsius": 100, "log10_per_second": {"r²SCAN+rVV10": -3.2, "HSE06-D3(BJ)": -4.1, "rev-vdW-DF2": -2.5, "RPBE": -0.9}, "spread_in_decades": 1.6}, {"celsius": 200, "log10_per_second": {"r²SCAN+rVV10": 0.2, "HSE06-D3(BJ)": -0.5, "rev-vdW-DF2": 0.7, "RPBE": 2.0}, "spread_in_decades": 1.2}, {"celsius": 300, "log10_per_second": {"r²SCAN+rVV10": 2.4, "HSE06-D3(BJ)": 1.8, "rev-vdW-DF2": 2.9, "RPBE": 3.9}, "spread_in_decades": 1.1}, {"celsius": 400, "log10_per_second": {"r²SCAN+rVV10": 3.9, "HSE06-D3(BJ)": 3.4, "rev-vdW-DF2": 4.3, "RPBE": 5.2}, "spread_in_decades": 0.9}]}]}, "notes": ["HSE06-D3(BJ)'s exact exchange is on VASP's coarser grid (PRECFOCK = Fast). "], "states": {"about": "All of these are r²SCAN+rVV10's, unless a key names another method. An atom's number is its place in the cell, and a bonded neighbour is any atom within about 1.3 times the sum of the covalent radii, which at a saddle can be a mere contact. Energies count from the surface before the step, with any arriving gas far away. An imaginary wavenumber is from DFT's curvature along a direction that the optimiser's model gave, so its size is roughly a lower limit. Stiff vibrations are the harmonic ones above 1300 cm⁻¹, of the atoms around the reacting bonds alone. An atom's moment is that within its Voronoi cell. A slab's gap and edges are those of the whole thin slab at its k-points, surface states and underside included, so they aren't the material's own. Where a molecule has no bound empty level, its LUMO is a state of its box. The dipole is the whole cell's, and is positive where its positive end is on top. Bader's charges are from VASP's smooth valence density, in basins that critic2 found, and in tests lay up to 0.23 e from those of our DFT code (about 6% of Si's, and 10% of H's). Bader's charges are left out where their basins were doubtful, and on a slab with covalent bonds between like atoms, where their signs can mislead. Hirshfeld's are on another scale, and are usually several times smaller. ", "in_order": [{"state": "the surface before the step", "is": "a minimum", "lengths_Å": {"C123–H127": 1.1}, "stiff_vibrations_per_cm": [1431, 1450, 1511, 2948, 3009, 3025], "bonded_neighbours_Å": {"C123": "H126 1.10, H127 1.10, H128 1.10, N124 1.46, Zr112 2.77", "H127": "C123 1.10"}, "bader_charges_e": {"C123": 0.35, "H127": -0.05}, "hirshfeld_charges_e": {"C123": -0.08, "H127": 0.04}, "gap_eV": {"r²SCAN+rVV10": 4.05, "HSE06-D3(BJ)": 4.97}, "band_edges_from_the_vacuum_eV": {"r²SCAN+rVV10": {"highest_filled": -5.35, "lowest_empty": -1.3}, "HSE06-D3(BJ)": {"highest_filled": -5.95, "lowest_empty": -0.98}}, "dipole_e_Å": 0.49}, {"state": "the arriving gas", "is": "a molecule of NH₂", "stiff_vibrations_per_cm": [1527, 3339, 3430], "bonded_neighbours_Å": {"N141": "H142 1.03, H143 1.03"}, "bader_charges_e": {"N141": -0.76}, "hirshfeld_charges_e": {"N141": -0.19}, "moments_muB": {"molecule": 1.0, "N141": 0.86}, "homo_lumo_gap_eV": {"r²SCAN+rVV10": 3.94, "HSE06-D3(BJ)": 5.16}}, {"state": "the path's start", "is": "a minimum", "energy_eV": -0.21, "lengths_Å": {"N141–H127": 2.02, "C123–H127": 1.11}, "bonded_neighbours_Å": {"C123": "H126 1.10, H128 1.10, H127 1.11, N124 1.45, Zr112 2.76", "H127": "C123 1.11", "N141": "H143 1.03, H142 1.03"}, "hirshfeld_charges_e": {"C123": -0.08, "H127": 0.02, "N141": -0.19}, "moments_muB": {"cell": 1.0, "N141": 0.77}, "gap_eV": {"r²SCAN+rVV10": 1.93, "HSE06-D3(BJ)": 2.83}, "dipole_e_Å": 0.4}, {"state": "the saddle", "is": "a saddle", "energy_eV": -0.17, "lengths_Å": {"N141–H127": 1.49, "C123–H127": 1.21}, "angles_deg": {"C123–H127–N141": 174}, "imaginary_wavenumber_per_cm": 478, "stiff_vibrations_per_cm": [1392, 1435, 1487, 1530, 2959, 3030, 3352, 3443], "bonded_neighbours_Å": {"C123": "H126 1.10, H128 1.10, H127 1.21, N124 1.42, Zr112 2.76", "H127": "C123 1.21", "N141": "H143 1.03, H142 1.03"}, "hirshfeld_charges_e": {"C123": -0.07, "H127": 0.02, "N141": -0.24}, "moments_muB": {"cell": 1.0, "N141": 0.54, "C123": 0.15}, "gap_eV": {"r²SCAN+rVV10": 1.75, "HSE06-D3(BJ)": 2.66}, "dipole_e_Å": 0.34}, {"state": "the path's end", "is": "a minimum", "energy_eV": -1.51, "lengths_Å": {"N141–H127": 1.02, "C123–H127": 4.09}, "stiff_vibrations_per_cm": [1478, 1645, 1676, 3094, 3204, 3402, 3515, 3565], "bonded_neighbours_Å": {"C123": "H126 1.09, H128 1.09, N124 1.36, Zr112 2.71", "H127": "N141 1.02", "N141": "H143 1.01, H142 1.02, H127 1.02"}, "hirshfeld_charges_e": {"C123": -0.08, "H127": 0.1, "N141": -0.2}, "moments_muB": {"cell": 1.0, "C123": 0.46, "Zr112": 0.17, "N124": 0.13}, "gap_eV": {"r²SCAN+rVV10": 1.44, "HSE06-D3(BJ)": 2.15}, "dipole_e_Å": 0.76}, {"state": "the surface after the step", "is": "a minimum", "stiff_vibrations_per_cm": [1482, 3094, 3208], "bonded_neighbours_Å": {"C123": "H128 1.09, H126 1.09, N124 1.36, Zr112 2.71"}, "hirshfeld_charges_e": {"C123": -0.07}, "moments_muB": {"cell": 1.0, "C123": 0.46, "Zr112": 0.17, "N124": 0.13}, "gap_eV": {"r²SCAN+rVV10": 1.44, "HSE06-D3(BJ)": 2.14}, "band_edges_from_the_vacuum_eV": {"r²SCAN+rVV10": {"highest_filled": -3.71, "lowest_empty": -2.26}, "HSE06-D3(BJ)": {"highest_filled": -4.07, "lowest_empty": -1.93}}, "dipole_e_Å": 0.45}, {"state": "the leaving gas", "is": "a molecule of NH₃", "lengths_Å": {"N141–H127": 1.01}, "stiff_vibrations_per_cm": [1666, 1666, 3452, 3573, 3575], "bonded_neighbours_Å": {"H127": "N141 1.01", "N141": "H127 1.01, H143 1.01, H142 1.01"}, "bader_charges_e": {"H127": 0.42, "N141": -1.25}, "hirshfeld_charges_e": {"H127": 0.1, "N141": -0.3}, "homo_lumo_gap_eV": {"r²SCAN+rVV10": 6.2, "HSE06-D3(BJ)": 6.75}}]}, "structures": {"about": "Positions in Å of the reacting groups and the atoms that hold them, with the vacuum along +z. The slab is periodic in its plane, so two bonded atoms may be printed a cell apart. The minima and saddles are r²SCAN+rVV10's.", "the path's start": "Zr112 1.30 11.35 15.90; C123 -1.35 12.06 15.57; N124 -0.65 11.11 16.41; H126 -2.10 11.57 14.94; H127 -1.85 12.85 16.17; H128 -0.66 12.58 14.89; N141 -2.87 14.41 16.96; H142 -3.21 14.56 16.00; H143 -3.63 13.87 17.39", "the saddle": "Zr112 1.27 11.39 15.90; C123 -1.37 12.08 15.56; N124 -0.70 11.15 16.40; H126 -2.16 11.63 14.94; H127 -1.90 12.95 16.21; H128 -0.68 12.64 14.91; N141 -2.65 14.03 16.90; H142 -3.05 14.41 16.04; H143 -3.42 13.47 17.28", "the path's end": "Zr112 1.17 11.32 15.83; C123 -1.38 12.22 15.71; N124 -0.84 11.17 16.40; H126 -2.31 12.11 15.15; H127 -0.46 16.18 15.38; H128 -0.80 13.13 15.59; N141 -1.32 16.53 15.81; H142 -1.90 15.72 16.01; H143 -1.07 16.96 16.70"}, "notes_on_the_results": {"doubts": ["The radical takes a hydrogen bond from a surface OH neither at the path's start nor at its top saddle. "]}, "run_times": ["search for the lowest product with the learned potential PET-MAD and D3(BJ), 2 runs (143 to 150 atoms): 607 to 1,082 s each on 16 vCPUs (AMD EPYC).", "first guesses at the step's saddles with the learned potential PET-MAD and D3(BJ) (150 atoms): 723 s on 16 vCPUs (AMD EPYC).", "relaxations with a learned potential, and not DFT (140 atoms): 39 s on one shared H100.", "checks of the proposed structures with the learned potential PET-MAD and D3(BJ) (150 atoms): 91 s on 8 vCPUs (Intel Xeon).", "r²SCAN+rVV10 relaxation in VASP, with the learned potential PET-MAD choosing the steps (112 atoms): 765 s on 16 vCPUs (AMD EPYC).", "r²SCAN+rVV10 single point in VASP, after a rough start in RPBE, 14 runs (112 to 143 atoms): 283 to 2,295 s each on 32 vCPUs (AMD EPYC, Intel Xeon).", "r²SCAN+rVV10 relaxation of a molecule in VASP, with the learned potential PET-MAD choosing the steps, 3 runs (3 to 38 atoms): 125 to 7,371 s each on 8 vCPUs (AMD EPYC, Intel Xeon).", "r²SCAN+rVV10 single point of a molecule in VASP, after a rough start in RPBE, 3 runs (3 to 38 atoms): 131 to 774 s each on 8 vCPUs (AMD EPYC).", "r²SCAN+rVV10 relaxation in VASP, with the learned potential PET-MAD choosing the steps, 10 runs (139 to 140 atoms): 585 to 4,753 s each on 32 vCPUs (AMD EPYC, Intel Xeon).", "r²SCAN+rVV10 search for saddles and their ends in VASP, with the learned potential PET-MAD choosing the steps (143 atoms): 18,166 s on 32 vCPUs (AMD EPYC).", "rev-vdW-DF2 single point in VASP, after a rough start in RPBE, 6 runs (139 to 143 atoms): 546 to 943 s each on 16 vCPUs (AMD EPYC, Intel Xeon).", "RPBE single point in VASP, after a rough start in RPBE, 6 runs (139 to 143 atoms): 422 to 548 s each on 16 vCPUs (AMD EPYC, Intel Xeon).", "HSE06-D3(BJ) single point in VASP, after a rough start in RPBE, 6 runs (139 to 143 atoms): 1,123 to 1,837 s each on 32 vCPUs (AMD EPYC, Intel Xeon).", "rev-vdW-DF2 single point of a molecule in VASP, after a rough start in RPBE, 2 runs (3 to 4 atoms): 36 to 164 s each on 8 vCPUs (AMD EPYC, Intel Xeon).", "RPBE single point of a molecule in VASP, after a rough start in RPBE, 2 runs (3 to 4 atoms): 14 to 84 s each on 8 vCPUs (AMD EPYC, Intel Xeon).", "HSE06-D3(BJ) single point of a molecule in VASP, after a rough start in RPBE, 2 runs (3 to 4 atoms): 31 to 76 s each on 8 vCPUs (AMD EPYC).", "r²SCAN+rVV10 force constants by finite differences in VASP, 5 runs (139 to 143 atoms): 3,791 to 8,544 s each on 32 vCPUs (AMD EPYC, Intel Xeon).", "r²SCAN+rVV10 force constants by finite differences in VASP, 2 runs (3 to 4 atoms): 773 to 2,277 s each on 8 vCPUs (AMD EPYC)."]}